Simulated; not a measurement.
{"formula": "SrCoOSe", "space_group": "P6_3mc", "property": "a calculation that gave no result", "of": {"calculation": "magnetocrystalline anisotropy", "settings": {"functional": "r2SCAN", "self-consistent": false}}, "method": {"name": "magnetocrystalline anisotropy, for the crystal as relaxed in r²SCAN", "program": "dft"}, "notes": ["The remaining notes are on the crystal's structure and ground state.", "r²SCAN can choose the wrong magnetic order, or give one to a crystal that really has none.", "r²SCAN puts the magnetic metals Cr, Fe and Co too low in energy beside many of their compounds, so this crystal's energy above the hull may be too high."], "caution": "The crystal's structure or ground state is in some doubt; see the notes after the results.", "structure": {"cell": {"a": 4.02, "c": 11.441}, "sites": [["Sr", "2b", "1/3", "2/3", 0], ["Co", "2a", 0, 0, 0.2243], ["O", "2a", 0, 0, 0.0633], ["Se", "2b", "1/3", "2/3", 0.2966]], "relaxed_in": "r²SCAN", "starting_structure": "a calculated one from the Alexandria database"}, "ground_state": {"method": "r²SCAN", "program": "dft", "energy_above_hull_meV_per_atom": 23, "magnetic_order": "antiferromagnetic"}, "notes_on_the_results": {"notes": ["The anisotropy is not settled, since the spins' response to spin–orbit coupling comes out unstable. An unstable response may be the method's fault, or the calculated collinear order may be no minimum.", "The remaining notes are on the crystal's structure and ground state.", "A non-collinear magnetic order, of which none was calculated, is likely to be lower.", "In its magnetic order, a distortion shifts atoms by up to 0.01 Å, which is averaged out in the structure that is given.", "Without a U, the gap in r²SCAN of a compound with moments on an open d shell can be several times too narrow."]}, "run_times": {"this_calculation": ["r²SCAN single point with force-theorem magnetic anisotropy, stopped by an error, 3 runs (32 atoms, 18 k-points, spin-polarised): 3.1 to 5.0 min each on 16 vCPUs (AMD EPYC), summing to 12 min."]}}